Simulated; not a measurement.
{"formula": "Gd16Ir4In4O", "space_group": "F-43m", "property": "magnetic moments under pressure", "method": {"name": "r²SCAN, from cells of slightly less and more volume with the shape and atoms relaxed, at 0 K", "program": "dft", "known_error": "In our tests of r²SCAN on three strongly magnetic metals, the net moment's fall with pressure was within 12% of the measured one in two of them, but three times too small in YFe₂, and in 29 crystals whose d ln m/d ln V was 1 or more, another meta-GGA found no magnetic order in half, and typically differed by a factor of two in the rest."}, "notes": ["The values leave out spin–orbit coupling.", "The remaining notes are on the crystal's structure and ground state.", "r²SCAN can choose the wrong magnetic order in a metal."], "caution": "The crystal's structure or ground state is in some doubt; see the notes after the results.", "values": {"log_moment_slope_with_log_volume": 0.08, "hydrostatic_bulk_modulus_GPa": 68.7}, "structure": {"cell": {"a": 13.729}, "sites": [["Gd", "16e", 0.4018, 0.4018, 0.4018], ["Gd", "24f", 0.1835, 0, 0], ["Gd", "24g", 0.5581, 0.25, 0.25], ["Ir", "16e", 0.609, 0.609, 0.609], ["In", "16e", 0.1684, 0.1684, 0.1684], ["O", "4a", 0, 0, 0]], "relaxed_in": "r²SCAN", "starting_structure": "a calculated one from the Open Quantum Materials Database"}, "ground_state": {"method": "r²SCAN", "program": "dft", "energy_above_hull_meV_per_atom": 2, "magnetic_order": "ferrimagnetic", "kind_of_order_is_decided_in_this_method": false}, "notes_on_the_results": {"notes": ["With 2% less and more volume (steps of 0.02 in ln V), and the shape and atoms relaxed, in the same magnetic order, the pressure changes by +1.43 and −1.32 GPa, which is a bulk modulus of 68.7 GPa.", "The integral of the spin density's size, which is 4.87 μB per atom, changes by −0.15% when squeezed and by +0.16% when stretched, so d ln m/d ln V is 0.08. The net moment changes by −0.033 and +0.053 μB per formula unit.", "The remaining notes are on the crystal's structure and ground state.", "The magnetic order is undecided, since the lowest states are too close to rank with confidence.", "In its magnetic order, a distortion strains the crystal by up to 0.4% and shifts atoms by up to 0.05 Å, which is averaged out in the structure that is given."]}, "run_times": {"this_property": ["r²SCAN relaxation in a fixed cell, 7 runs (25 atoms, 5×5×5 k-mesh, spin-polarised): from 5.3 min (3 steps) to 33 min (5 steps) on 16 vCPUs, summing to 2.0 h."]}}